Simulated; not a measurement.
{"formula": "BiGaSbO6", "space_group": "P-31c", "property": "Bader charges", "method": {"name": "r²SCAN, with Bader's analysis of the density", "program": "our DFT code", "known_error": "In our tests on over 100 crystals, our DFT code's and VASP's mean charges of an element differed by 0.01 e in the median, and by about 0.3 e at most, in perchlorates, where our DFT code's match a calculation with all the electrons."}, "notes": ["A Bader charge is not an oxidation state: in a salt it's usually smaller, and in an alloy it also counts how the atoms share the space.", "Our own script averages the atoms' charges, and gives any maximum of the density on a bond between two like atoms of a non-metal or metalloid to those atoms.", "Electrons between the atoms, as in an electride, count as an atom's unless the density has a maximum there.", "The values leave out spin–orbit coupling.", "The remaining notes are on the crystal's structure and ground state.", "By the formula's charges, its Bi or Sb has a partly filled s shell, so in the real crystal those ions may split into two valences and open a gap. In our tests BaBiO₃, SrBiO₃ and BiO₂ were metals with one Bi site, but had gaps in lower forms with two."], "values": {"mean_charges_e": {"Bi": 2.3, "Ga": 2.02, "Sb": 3.06, "O": -1.23}, "mean_basin_volumes_Å3": {"Bi": 15.7, "Ga": 6.9, "Sb": 8.9, "O": 13.2}}, "structure": {"cell": {"a": 5.19, "c": 9.471}, "sites": [["Bi", "2b", 0, 0, 0], ["Ga", "2c", "1/3", "2/3", 0.25], ["Sb", "2d", "2/3", "1/3", 0.25], ["O", "12i", 0.0011, 0.3595, 0.1373]], "relaxed_in": "r²SCAN", "starting_structure": "a calculated one from the Alexandria database"}, "ground_state": {"method": "r²SCAN", "program": "our DFT code", "energy_above_hull_meV_per_atom": 72, "magnetic_order": "none"}, "run_times": {"this_property": ["Our DFT code, r²SCAN single point with Bader charges (18 atoms, 600 k-points): 12 s on 16 vCPUs (AMD EPYC)."]}}